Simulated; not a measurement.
{"formula": "Ac2AsO2", "space_group": "P-1", "property": "Bader charges", "method": {"name": "r²SCAN, with Bader's analysis of the density", "program": "our DFT code", "known_error": "In our tests on over 100 crystals, our DFT code's and VASP's mean charges of an element differed by 0.01 e in the median, and by about 0.3 e at most, in perchlorates, where our DFT code's match a calculation with all the electrons."}, "notes": ["A Bader charge is not an oxidation state: in a salt it's usually smaller, and in an alloy it also counts how the atoms share the space.", "Our own script averages the atoms' charges, and gives any maximum of the density on a bond between two like atoms of a non-metal or metalloid to those atoms.", "The values leave out spin–orbit coupling.", "The remaining notes are on the crystal's structure and ground state.", "The gap in r²SCAN is typically 20 to 30% too narrow, by our tests."], "structure": {"cell": {"a": 6.475, "b": 6.706, "c": 6.699, "alpha": 60.77, "beta": 63.89, "gamma": 75.75}, "sites": [["Ac", "2i", 0.0005, 0.1735, 0.1936], ["Ac", "2i", 0.3274, 0.5029, 0.3047], ["As", "2i", 0.4541, 0.0237, 0.8201], ["O", "2i", 0.0028, 0.7434, 0.4796], ["O", "2i", 0.2479, 0.5102, 0.9753]], "relaxed_in": "r²SCAN", "starting_structure": "a calculated one from the Alexandria database"}, "values": {"mean_charges_e": {"Ac": 2.1, "As": -1.26, "O": -1.47}, "mean_basin_volumes_Å3": {"Ac": 24.1, "As": 34.7, "O": 15.5}}, "ground_state": {"method": "r²SCAN", "program": "our DFT code", "energy_above_hull_meV_per_atom": 38, "magnetic_order": "none"}, "run_times": {"this_property": ["Our DFT code, r²SCAN single point with Bader charges (10 atoms, 6×6×6 k-mesh): 20 s on 16 vCPUs (Intel Xeon)."]}}